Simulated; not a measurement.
{"formula": "Au5Al", "space_group": "C2/m", "property": "plasma frequency and Fermi velocity", "method": {"name": "r²SCAN", "program": "The DFT code and BoltzTraP2 26.3.1", "known_error": "In our tests on 28 metals, its plasma frequencies missed the measured ones by 13% in the median and were mostly too high, most of all in the magnets Fe and FeSn, at 1.7 and 2.6 times the measured."}, "notes": ["BoltzTraP2 interpolated the bands from 1513 irreducible k-points. The sums over the Fermi surface are at 300 K, without spin–orbit coupling. The plasma frequency is Drude's, unscreened. All electrons are taken to have one mean free path λ, which isn't calculated. Correlations that make electrons heavier are left out."], "structure": {"cell": {"a": 9.952, "b": 3.13, "c": 7.169, "beta": 113.21}, "sites": [["Au", "2a", 0, 0, 0], ["Au", "4i", 0.3252, 0, 0.188], ["Au", "4i", 0.3579, 0, 0.6505], ["Al", "2c", 0, 0, 0.5]], "relaxed_in": "r²SCAN", "starting_structure": "a calculated one from the Alexandria database"}, "values": {"plasma_frequency_eV": 7.35, "rms_fermi_velocity_1e5_m_per_s": 11.5, "resistivity_times_mean_free_path_1e-16_ohm_m2": 10.8, "lowest_plasma_frequency_eV": 6.76, "highest_plasma_frequency_eV": 7.87, "resistivity_times_mean_free_path_along_best_axis_1e-16_ohm_m2": 9.56, "resistivity_times_mean_free_path_along_worst_axis_1e-16_ohm_m2": 12.3}, "ground_state": {"method": "r²SCAN", "program": "dft", "energy_above_hull_meV_per_atom": 35, "magnetic_order": "none"}, "notes_on_the_results": {"notes": ["The plasma frequency is 7.87 eV at 10° from the normal to the bc plane, 7.37 at 10° from c and 6.76 along b, with a root mean square of 7.35. On their own k-mesh, these sums have 0.27 states per eV and atom at the Fermi level.", "The resistivity times λ is 9.56 × 10⁻¹⁶ Ω m² at 2° from the normal to the bc plane, 11.0 at 2° from c and 12.3 along b, with a harmonic mean of 10.8.", "The remaining notes are on the crystal's structure and ground state.", "The crystal's relaxation began in space group Cm with 6 atoms in the primitive cell, and ended within 0.03 Å of the higher symmetry of space group C2/m."]}, "run_times": {"this_property": ["r²SCAN single point with band energies (6 atoms, 432 k-points, bands at 198 k-points): 16 s on 4 vCPUs (AMD EPYC).", "r²SCAN single point with band energies, 5 runs (6 atoms, 432 k-points): from 9 s (bands at 551 k-points) to 17 s (bands at 756 k-points) on 16 vCPUs, summing to 62 s.", "BoltzTraP2, band interpolation and Boltzmann transport, 3 runs (6 atoms, 4 bands): from 5 s (551 irreducible k-points) to 9 s (1,513 irreducible k-points) on 4 vCPUs (AMD EPYC), summing to 20 s.", "Together these used 19 vCPU-minutes."]}}